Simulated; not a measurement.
{"formula": "Zr3Ni3Sb4", "space_group": "I-43d", "property": "Seebeck coefficient against doping and temperature", "of": {"carriers": "electrons"}, "method": {"name": "Boltzmann equation at a constant relaxation time, on r²SCAN's bands with spin–orbit coupling", "program": "The DFT code and BoltzTraP2 26.3.1", "known_error": "In our tests on 18 doped crystals with gaps under 1 eV in r²SCAN, it missed 76 measured coefficients by 24 μV/K in the median, and nine in ten by under 100."}, "notes": ["BoltzTraP2 interpolated the bands from 77 k-points that symmetry leaves distinct, and misses further points near the edges by about 1 meV.", "In an intermetallic compound of a transition metal, HSE06 can make the gap far too wide.", "The undoped values hang on the gap, and the coefficient above all on the assumption that electrons and holes have the same relaxation time. At 300 K they hold only for a perfect crystal, since a real one's defects can outnumber so few carriers. At 300 K the coefficient can be tens of μV/K off, since the sums count no state over 18 kT from the Fermi level.", "Each mass is that of one parabolic band with as many electrons and the same conductivity or Seebeck coefficient. Those are of the electrons alone, and count the undoped crystal's own among them.", "While one sign of carrier conducts, the coefficient depends on how the relaxation time changes with energy, and not on its length. The second set of values has scattering in proportion to the density of states, which in doped crystals missed measurements by more, nearly always falling short, and sometimes had the wrong sign.", "The highest power factor is sought among the dopings of 10¹⁷ to 10²¹ per cm³ that give the coefficient the carriers' own sign, and leave the Fermi level within 0.5 eV of the gap.", "Doping only moves the Fermi level in the static crystal's bands, which is crude at 10²¹ per cm³. Phonon drag and polarons are left out, and whether the crystal can be so doped or so heated isn't calculated."], "caution": "Some of these results are doubtful; see the notes after them.", "structure": {"cell": {"a": 9.093}, "sites": [["Zr", "12a", 0.375, 0, 0.25], ["Ni", "12b", 0.875, 0, 0.25], ["Sb", "16c", 0.0812, 0.0812, 0.0812]], "relaxed_in": "r²SCAN", "starting_structure": "a measured one from the Crystallography Open Database"}, "values": {"net_doping_per_cm3": [1e+18, 1e+19, 1e+20, 1e+21], "seebeck_coefficient_microvolt_per_K": {"300 K": [-458, -264, -99, -29], "600 K": [-304, -342, -170, -63], "900 K": [-171, -219, -220, -97]}, "seebeck_coefficient_with_scattering_by_density_of_states_microvolt_per_K": {"300 K": [-405, -214, -58, 23], "600 K": [-405, -290, -109, 24], "900 K": [-278, -264, -151, 4]}, "conductivity_over_relaxation_time_1e18_per_ohm_m_s": {"300 K": [0.056, 0.55, 5.1, 25], "600 K": [0.13, 0.5, 4.4, 24], "900 K": [0.85, 0.99, 3.7, 21]}, "undoped_seebeck_coefficient_microvolt_per_K": {"300 K": -381, "600 K": -226, "900 K": -164}, "undoped_seebeck_coefficient_with_scattering_by_density_of_states_microvolt_per_K": {"300 K": -820, "600 K": -419, "900 K": -280}, "undoped_conductivity_over_relaxation_time_1e18_per_ohm_m_s": {"300 K": 0.00035, "600 K": 0.11, "900 K": 0.83}, "undoped_carriers_of_each_sign_per_cm3": {"300 K": 4600000000000000.0, "600 K": 1.7e+18, "900 K": 1.7e+19}, "fermi_level_above_the_conduction_band_bottom_eV": {"300 K": [-0.07, -0.01, 0.09, 0.33], "600 K": [-0.16, -0.08, 0.06, 0.3], "900 K": [-0.15, -0.12, 0.01, 0.27]}, "conductivity_mass_in_electron_masses": {"300 K": [0.5, 0.51, 0.55, 1.1], "600 K": [0.58, 0.59, 0.64, 1.2], "900 K": [0.74, 0.74, 0.79, 1.3]}, "seebeck_mass_in_electron_masses": {"300 K": [0.76, 0.76, 0.77, 0.95], "600 K": [0.78, 0.78, 0.79, 1.1], "900 K": [0.86, 0.86, 0.88, 1.2]}, "highest_power_factor_over_relaxation_time_1e10_W_per_m_K2_s": {"300 K": 5.4, "600 K": 13, "900 K": 21}, "doping_at_that_power_factor_per_cm3": {"300 K": 5e+19, "600 K": 1e+20, "900 K": 3e+20}, "seebeck_coefficient_at_that_power_factor_microvolt_per_K": {"300 K": -142, "600 K": -154, "900 K": -145}, "gap_of_these_bands_eV": 0.5}, "ground_state": {"method": "r²SCAN", "program": "dft", "energy_above_hull_meV_per_atom": 16, "magnetic_order": "none"}, "notes_on_the_results": {"notes": ["The undoped crystal's own electrons and holes change the coefficient by 10 μV/K or more up to 10¹⁹ per cm³ at 600 K and up to 10¹⁹ at 900 K, and the second set's often at heavier doping and lower temperature too. Those values hang on the gap, and on giving electrons and holes the same relaxation time. HSE06 gives these bands a gap of 0.55 eV.", "The bands have a gap of 0.50 eV, against a gap of 0.55 eV without spin–orbit coupling.", "Within 0.3 eV of their bottom, the conduction bands have minima at Γ (one valley, shared by 2 bands).", "The remaining notes are on the crystal's structure and ground state.", "Without spin–orbit coupling, a narrow gap in r²SCAN of a compound of Sb, Te, Hg or Tl can be too wide as well as too narrow."]}, "run_times": {"this_property": ["r²SCAN+SOC single point with band energies, 3 runs (20 atoms, 4×4×4 k-mesh): from 53 s (bands at 10 k-points) to 2.8 min (bands at 52 k-points) on 16 vCPUs (Intel Xeon), summing to 4.7 min.", "BoltzTraP2, band interpolation and Boltzmann transport (20 atoms, 38 bands, 77 irreducible k-points): 5 s on 4 vCPUs (AMD EPYC).", "BoltzTraP2, band interpolation and search for valleys (20 atoms, 38 bands, 77 irreducible k-points): 2 s on 4 vCPUs (AMD EPYC).", "Together these used 75 vCPU-minutes."]}}